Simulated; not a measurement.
{"formula": "Sr3CaNp2N6", "space_group": "C2/m", "property": "magnetic ground state among collinear orders", "method": {"name": "r²SCAN", "program": "dft", "known_error": "On compounds of Ce, Yb and the actinides in our tests, it told rightly whether a magnet has a net moment or is an antiferromagnet in 29 of 41, and gave moments to 30 of 43 that have no magnetic order."}, "notes": ["The moments are spins alone, and a site's is that within a sphere whose radius is about 0.4 of its atom's shortest bond.", "A label such as N1 counts that element's sites, in the structure's order.", "The values with spin–orbit coupling rest on a further run, with no atom moved and the spins started along c. All the others leave it out. A small change in an actinide's spin doesn't show that the coupling matters little.", "A partly filled 5f shell has several states in r²SCAN, and a calculation can end in one that is up to 0.1 eV per atom above the lowest, with another gap and another ranking of the magnetic orders.", "The moments on neptunium are the spins alone, without the orbital moment, which opposes the spin and is usually as large or larger. The real moments on neptunium, and their order, may be quite different, or they may vanish.", "r²SCAN puts the filled 5f levels of neptunium too high and the empty ones too low, so the real gap may be much wider than r²SCAN's.", "With spin–orbit coupling a gap in r²SCAN is usually too narrow, so it needn't be nearer the real one than the gap without."], "caution": "Some of these results are doubtful; see the notes after them.", "structure": {"cell": {"a": 15.186, "b": 3.669, "c": 7.345, "beta": 105.41}, "sites": [["Sr", "2a", 0, 0, 0], ["Sr", "4i", 0.337, 0, 0.6606], ["Ca", "2c", 0, 0, 0.5], ["Np", "4i", 0.3321, 0, 0.1766], ["N", "4i", 0.1655, 0, 0.6167], ["N", "4i", 0.1887, 0, 0.0822], ["N", "4i", 0.4723, 0, 0.2378]], "relaxed_in": "r²SCAN", "starting_structure": "a calculated one from the Alexandria database"}, "values": {"magnetic_order": "antiferromagnetic", "kind_of_order_is_decided_in_this_method": true, "net_moment_μB_per_formula_unit": 0.0, "site_moments_μB": {"Np": [1.8, -1.8], "N1": [0.05, -0.05, 0.0], "N2": [0.12, -0.12], "N3": [0.11, -0.11]}, "with_spin_orbit": {"sizes_of_spin_moments_μB": {"Np": 1.63}}, "without_it_on_the_same_k_points": {"sizes_of_spin_moments_μB": {"Np": 1.8}}}, "ground_state": {"method": "r²SCAN", "program": "dft", "energy_above_hull_meV_per_atom": 7}, "notes_on_the_results": {"notes": ["By their coarse meshes of k-points, the list's energies can be several meV off.", "Spins are opposed in 1/4 of the Np–Np pairs at 3.59 Å and in half at 3.67 Å.", "This is the lowest state found from 14 collinear starts. The list's distances and energies, per Np, are from rougher runs with fewer k-points, on the structure relaxed from parallel spins. With the two compared states relaxed and with the full k-points, this state lies 5.9 meV per Np below parallel spins. The list leaves out further states, from +1.2 up.", "In its magnetic order, a distortion strains the crystal by up to 0.2% and shifts atoms by up to 0.03 Å, which is averaged out in the structure that is given. Before that averaging, Np has 6 N (2 at 2.06 to 2.10 and 4 at 2.37 to 2.63 Å).", "The ground state's band edges weren't searched for again with spin–orbit coupling, so its gap with that may be too wide."]}}